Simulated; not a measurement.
{"formula": "CsVBr3", "space_group": "P6_3/mmc", "property": "refractive index and optical absorption", "method": {"name": "r²SCAN+U+rVV10 by independent particles, moved to HSE06's gap, without excitons, local fields, phonons or spin–orbit coupling", "program": "dft", "known_error": "We have no test on magnets, and in our tests on 54 other crystals with direct gaps over 1.2 eV, it missed the refractive index measured below the gap by 3% on average."}, "notes": ["In a magnet one shift for all transitions is crude, and those within an ion's own shell, which colour many such crystals, are missing.", "The onsets share the error of HSE06's gap. In our tests on 44 magnetic insulators of 3d metals, HSE06 missed the measured gap, mostly an edge of absorption, by 0.7 eV on average, and was usually too wide.", "The remaining notes are on the crystal's structure and ground state.", "In our tests on five chlorides and bromides, the gap in r²SCAN with a U was up to 1.5 eV too narrow.", "r²SCAN+U+rVV10 can choose the wrong magnetic order, or give one to a crystal that really has none."], "caution": "Some of these results are doubtful; see the notes after them.", "values": {"refractive_index_at_long_wavelengths": 1.84, "electronic_permittivity": 3.38, "refractive_index_at_589_nm": 1.87, "refractive_index_at_589_nm_by_polarisation": {"across c": 1.86, "along c": 1.9}, "birefringence_at_long_wavelengths": 0.04, "birefringence_at_589_nm": 0.046, "abbe_number": 35, "onset_of_direct_absorption_at_1_per_μm_eV": 4.31, "onset_above_band_gap_eV": 0.22, "onset_of_direct_absorption_at_10_per_μm_eV": 5.23, "direct_absorption_at_589_nm_per_μm": 0, "efficiency_of_an_ideal_solar_cell_0.5_μm_thick_by_direct_absorption_percent": 0.0}, "structure": {"cell": {"a": 7.534, "c": 6.305}, "sites": [["Cs", "2c", "1/3", "2/3", 0.25], ["V", "2a", 0, 0, 0], ["Br", "6h", 0.8374, 0.6748, 0.25]], "relaxed_in": "r²SCAN+U+rVV10 (U = 1 eV on V)", "starting_structure": "a measured one from the Crystallography Open Database"}, "ground_state": {"method": "r²SCAN+U+rVV10", "program": "dft", "energy_above_hull_meV_per_atom": 0, "magnetic_order": "antiferromagnetic"}, "notes_on_the_results": {"notes": ["Every transition is moved up by 1.04 eV, which makes the least direct gap 4.17 eV, as in HSE06. The band gap in HSE06 is 4.09 eV, and without phonons nothing is absorbed between the two.", "The transition across r²SCAN+U+rVV10's least direct gap is forbidden or nearly so: its Kane energy 2|p|²/m is under 0.01 eV. The first transition at that point whose mean Kane energy is 1 eV or more lies 1.87 eV higher.", "The polarisations' onsets lie close together: their spread, from where one reaches 1 per μm to where all do, is 0.01 eV.", "Up to 11 eV, the mean ε₂, smoothed, has 6 peaks, of which the lowest in energy and the most prominent are 0.21 at 4.5 eV, 1.7 at 6.1 eV, 4.6 at 7.6 eV and 4.5 at 9.1 eV.", "The order of its spins splits polarisations that the given structure makes alike, so the spread of the onsets is unsure, and the birefringence may owe something to that order."]}, "run_times": {"this_property": ["HSE06 single point with band energies (20 atoms, 8 k-points, bands at 7 k-points, spin-polarised): 48 s on 16 vCPUs (AMD EPYC).", "r²SCAN+U+rVV10 single point with independent-particle optics, 2 runs (20 atoms, 64 k-points, spin-polarised): 54 s (1 k-point for the optics, 65 empty bands) and 25 min (128 empty bands) on 16 vCPUs (AMD EPYC).", "Together these used 7.0 vCPU-hours."]}}